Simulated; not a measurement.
{"formula": "Mn4InC2As", "space_group": "P-6m2", "property": "plasma frequency and Fermi velocity", "method": {"name": "r²SCAN", "program": "The DFT code and BoltzTraP2 26.3.1", "known_error": "In our tests on 28 metals, its plasma frequencies missed the measured ones by 13% in the median and were mostly too high, most of all in the magnets Fe and FeSn, at 1.7 and 2.6 times the measured."}, "notes": ["BoltzTraP2 interpolated the bands from 288 irreducible k-points. The sums over the Fermi surface are at 300 K, without spin–orbit coupling. The plasma frequency is Drude's, unscreened. All electrons are taken to have one mean free path λ, which isn't calculated. Correlations that make electrons heavier are left out.", "These are the figures of the magnetic order that is given, and can change much with that order.", "The remaining notes are on the crystal's structure and ground state.", "r²SCAN can give a metal moments that are too large, or that the real one lacks, and can choose the wrong order."], "caution": "Some of these results are doubtful; see the notes after them.", "values": {"plasma_frequency_eV": 1.21, "rms_fermi_velocity_1e5_m_per_s": 1.98, "resistivity_times_mean_free_path_1e-16_ohm_m2": 74.2, "lowest_plasma_frequency_eV": 1.16, "highest_plasma_frequency_eV": 1.31, "resistivity_times_mean_free_path_along_best_axis_1e-16_ohm_m2": 73.7, "resistivity_times_mean_free_path_along_worst_axis_1e-16_ohm_m2": 75.2}, "structure": {"cell": {"a": 3.041, "c": 12.104}, "sites": [["Mn", "2g", 0, 0, 0.354], ["Mn", "2h", "1/3", "2/3", 0.1879], ["In", "1a", 0, 0, 0], ["C", "2i", "2/3", "1/3", 0.2619], ["As", "1d", "1/3", "2/3", 0.5]], "relaxed_in": "r²SCAN", "starting_structure": "a calculated one from the Open Quantum Materials Database"}, "ground_state": {"method": "r²SCAN", "program": "dft", "energy_above_hull_meV_per_atom": 126, "magnetic_order": "antiferromagnetic"}, "notes_on_the_results": {"notes": ["The plasma frequency is 1.16 eV in the ab plane and 1.31 along c, with a root mean square of 1.21. On their own k-mesh, these sums have 0.17 states per eV and atom at the Fermi level.", "The resistivity times λ is 73.7 × 10⁻¹⁶ Ω m² in the ab plane and 75.2 along c, with a harmonic mean of 74.2.", "In this method it has few carriers, whose number rests on a slight overlap of the bands, so these figures are only rough."]}, "run_times": {"this_property": ["r²SCAN single point with band energies, 3 runs (8 atoms, 1,024 k-points, spin-polarised): from 26 s (bands at 288 k-points) to 31 s (bands at 320 k-points) on 16 vCPUs (Intel Xeon), summing to 84 s.", "BoltzTraP2, band interpolation and Boltzmann transport, 2 runs (8 atoms, 6 bands): 3 s (100 irreducible k-points) and 3 s (288 irreducible k-points) on 4 vCPUs (AMD EPYC).", "Together these used 23 vCPU-minutes."]}}